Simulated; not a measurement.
{"formula": "La3Si6N11", "space_group": "P4bm", "property": "surface energy and band edges", "of": {"face": "(1 1 1)", "terminations": ["half a plane of N, with La at 0.52 Å beneath it as cut", "half a plane of N, with 2 La at 0.09 Å beneath it as cut"]}, "method": {"name": "r²SCAN on a slab, with HSE06 for the band edges that are marked so", "program": "dft", "known_error": "In our tests on ten faces, ionisation energies were on average 0.4 eV off in HSE06 and 0.8 in r²SCAN, and up to 1.1 and 1.7 too low (MgO), and seven faces' affinities 0.3 and 0.4 eV off on average, and up to 0.9 and 1.2; the surface energy is untested."}, "notes": ["The band edges are the crystal's own, and leave out the face's states in the gap, which either side may hold.", "The cut leaves half of one plane on each side, and a face that ends in a whole plane can have very different values.", "The cut breaks 11.2 La–N (2.53 to 2.87 Å) and 5.6 Si–N (1.73 to 1.78 Å) bonds per nm², for the two new faces together.", "The slab's two sides differ, so its energy and stress are their means, and any pair of numbers is in the order of the terminations.", "The slab is bare and stoichiometric. A learned potential (PET-OMat) chose its cut and starting positions, from which r²SCAN relaxed it, with its middle held. A reconstruction may have been missed.", "The remaining notes are on the crystal's structure and ground state.", "The gap in r²SCAN is typically 20 to 30% too narrow, by our tests."], "caution": "Some of these results are doubtful; see the notes after them.", "values": {"mean_surface_energy_J_per_m2": 1.72, "ionisation_energy_eV": [5.64, 4.35], "electron_affinity_eV": [2.19, 0.91], "ionisation_energy_hse06_eV": [6.11, 4.76], "electron_affinity_hse06_eV": [1.82, 0.48], "empty_surface_states_below_conduction_bottom_eV": 1.37, "mean_tensile_surface_stress_averaged_over_directions_N_per_m": -0.1, "outer_atoms_move_out_from_slab_middle_A": [{"N": -0.49}, {"N": -0.2}]}, "structure": {"cell": {"a": 10.197, "c": 4.85}, "sites": [["La", "2a", 0, 0, 0], ["La", "4c", 0.181, 0.681, 0.0132], ["Si", "4c", 0.3833, 0.8833, 0.0442], ["Si", "8d", 0.0783, 0.2094, 0.5344], ["N", "2b", 0.5, 0, 0.0696], ["N", "4c", 0.3463, 0.8463, 0.6981], ["N", "8d", 0.0744, 0.233, 0.1817], ["N", "8d", 0.0799, 0.822, 0.6406]], "relaxed_in": "r²SCAN", "starting_structure": "a measured one from the Crystallography Open Database", "slab": {"atoms": 200, "thickness_A": 20.1, "surface_cell": {"a": 11.29, "b": 11.29, "gamma": 79.4}}}, "ground_state": {"method": "r²SCAN", "program": "dft", "energy_above_hull_meV_per_atom": 0, "magnetic_order": "none"}, "notes_on_the_results": {"notes": ["Relaxing forms new Si–N bonds of 1.78 Å in place of severed ones.", "It moves N atoms by up to 1.5 Å, so the values are of a face that has rearranged, and may no longer end as it was cut.", "Another cut of this face gives 1.81 J/m², as the mean of its two sides."]}, "run_times": {"this_property": ["The learned potential PET-OMat, first guess at the structure, which DFT may not use (40 atoms): 8 s on 4 vCPUs (Intel Xeon).", "The learned potential PET-OMat, screening and relaxations of candidate slabs, 4 runs: from 1.7 min (at most 128 atoms, 1 face) to 7.1 min (at most 128 atoms, 7 faces) on 16 vCPUs, summing to 17 min.", "r²SCAN single point, 19 runs: from 14 s (80 atoms, 3 k-points, cell with vacuum) to 8.9 min (200 atoms, 25 k-points, cell with vacuum) on 16 vCPUs, summing to 34 min.", "r²SCAN single point, 3 runs (40 atoms): from 31 s (30 k-points) to 36 s (24 k-points) on 4 vCPUs (Intel Xeon), summing to 1.7 min.", "r²SCAN relaxation in a fixed cell, 8 runs (cell with vacuum): from 44 s (80 atoms, 8 k-points, 6 steps) to 4.7 min (200 atoms, 4 k-points, 6 steps) on 16 vCPUs (Intel Xeon), summing to 16 min.", "r²SCAN single point with band energies, 4 runs (cell with vacuum): from 3.8 min (120 atoms, 10 k-points, bands at 22 k-points) to 9.1 min (200 atoms, 4 k-points, bands at 10 k-points) on 16 vCPUs, summing to 21 min.", "r²SCAN single point with band energies (40 atoms, 12 k-points, bands at 1 k-point): 18 s on 4 vCPUs (Intel Xeon).", "HSE06 single point with band energies (40 atoms, 12 k-points, bands at 2 k-points): 43 s on 16 vCPUs (AMD EPYC).", "HSE06 single point, 4 runs (cell with vacuum): from 2.0 min (80 atoms, 3 k-points) to 14 min (120 atoms, 4 k-points) on 16 vCPUs, summing to 23 min.", "Together these used 30 vCPU-hours.", "These runs were for 5 cuts of its faces together."]}}